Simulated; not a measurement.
{"formula": "V2RuRh9", "space_group": "P4/mmm", "property": "plasma frequency and Fermi velocity", "method": {"name": "r²SCAN", "program": "The DFT code and BoltzTraP2 26.3.1", "known_error": "In our tests on 28 metals, its plasma frequencies missed the measured ones by 13% in the median and were mostly too high, most of all in the magnets Fe and FeSn, at 1.7 and 2.6 times the measured."}, "notes": ["BoltzTraP2 interpolated the bands from 9633 irreducible k-points. The sums over the Fermi surface are at 300 K, without spin–orbit coupling. The plasma frequency is Drude's, unscreened. All electrons are taken to have one mean free path λ, which isn't calculated. Correlations that make electrons heavier are left out.", "These are the figures of the magnetic order that is given, and can change much with that order.", "The remaining notes are on the crystal's structure and ground state.", "r²SCAN can give a metal moments that are too large, or that the real one lacks, and can choose the wrong order."], "caution": "The crystal's structure or ground state is in some doubt; see the notes after the results.", "values": {"plasma_frequency_eV": 4.42, "rms_fermi_velocity_1e5_m_per_s": 3.54, "resistivity_times_mean_free_path_1e-16_ohm_m2": 10.3, "lowest_plasma_frequency_eV": 3.4, "highest_plasma_frequency_eV": 4.85, "resistivity_times_mean_free_path_along_best_axis_1e-16_ohm_m2": 8.77, "resistivity_times_mean_free_path_along_worst_axis_1e-16_ohm_m2": 16.0}, "structure": {"cell": {"a": 3.781, "c": 11.361}, "sites": [["V", "2g", 0, 0, 0.3351], ["Ru", "1a", 0, 0, 0], ["Rh", "1c", 0.5, 0.5, 0], ["Rh", "2e", 0, 0.5, 0.5], ["Rh", "2h", 0.5, 0.5, 0.3339], ["Rh", "4i", 0, 0.5, 0.1692]], "relaxed_in": "r²SCAN", "starting_structure": "a calculated one from the Alexandria database"}, "ground_state": {"method": "r²SCAN", "program": "dft", "energy_above_hull_meV_per_atom": 39, "magnetic_order": "antiferromagnetic"}, "notes_on_the_results": {"notes": ["The plasma frequency is 4.85 eV in the ab plane and 3.40 along c, with a root mean square of 4.42. On their own k-mesh, these sums have 0.81 states per eV and atom at the Fermi level.", "The resistivity times λ is 8.77 × 10⁻¹⁶ Ω m² in the ab plane and 16.0 along c, with a harmonic mean of 10.3.", "The remaining notes are on the crystal's structure and ground state.", "The ground state leaves out spin–orbit coupling, which is strong on Ru, and can change or remove the moments, and with them the order and any gap."]}, "run_times": {"this_property": ["r²SCAN single point with band energies, 81 runs (24 atoms, 243 k-points, spin-polarised): from 34 s (bands at 65 k-points) to 5.7 min (bands at 218 k-points) on 16 vCPUs, summing to 3.3 h.", "BoltzTraP2, band interpolation and Boltzmann transport, 6 runs (24 atoms, 54 bands): from 6 s (30 irreducible k-points) to 2.4 min (3,159 irreducible k-points) on 4 vCPUs (AMD EPYC), summing to 3.4 min.", "BoltzTraP2, band interpolation and Boltzmann transport (24 atoms, 54 bands, 9,633 irreducible k-points): 11 min on 32 vCPUs (AMD EPYC).", "Together these used 59 vCPU-hours."]}}